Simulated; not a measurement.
{"formula": "NdAg2In", "space_group": "Fm-3m", "property": "phonon-limited electrical resistivity", "method": {"name": "Harmonic phonons and their coupling to the electrons by linear response in r²SCAN, without spin–orbit coupling, and then the Boltzmann equation, whose result our own script scales to the converged plasma energy", "program": "our DFT code", "known_error": "In our tests it gave 0.35 to 1.6 times the measured resistivities of 37 compounds, and typically 0.85 times, but no crystal in those tests has 4f moments."}, "notes": ["The mesh of phonons stands for a supercell 12 Å wide. The electrons' smearing of 0.4 eV, with which the phonons were calculated, can hide a weak charge-density wave. For the sums over the Fermi surface, the phonons and their coupling were interpolated onto a much denser mesh.", "The wire is a square one along an edge of the cubic cell, whose walls scatter every electron diffusely. Wires in other directions may differ: in our two tests on cubic metals, they gave up to 7% more in NiAl, and about twice as much in ReO₃.", "The 4f moments of Nd, which would scatter the carriers too, are left out.", "In our tests on 20 superconductors, λ in r²SCAN was typically 1.5 times the value inferred from experiment.", "The remaining notes are on the crystal's structure and ground state.", "Nd is calculated as trivalent, with its 4f electrons held in the core, so their moment and levels are left out. Its PAW file is pslibrary's, regenerated with an added f projector that was set by agreement with VASP."], "caution": "Some of these results are doubtful; see the notes after them.", "structure": {"cell": {"a": 7.086}, "sites": [["Nd", "4a", 0, 0, 0], ["Ag", "8c", 0.25, 0.25, 0.25], ["In", "4b", 0.5, 0.5, 0.5]], "relaxed_in": "r²SCAN", "starting_structure": "a measured one from the Crystallography Open Database"}, "values": {"resistivity_300K_microohm_cm": 28, "resistivity_rise_300K_percent_per_K": 0.34, "resistivity_77K_microohm_cm": 6.4, "resistivity_of_8nm_wire_along_best_of_three_axes_300K_microohm_cm": 47, "current_weighted_mean_free_path_300K_nm": 6.9, "drude_lifetime_300K_fs": 8.6, "electronic_thermal_conductivity_by_wiedemann_franz_300K_W_per_m_K": 26, "plasma_energy_eV": 4.5, "root_mean_square_fermi_speed_1e6_m_per_s": 0.71, "states_of_both_spins_at_fermi_level_per_eV_per_atom": 0.34, "electron_phonon_coupling_lambda": 0.45, "transport_electron_phonon_coupling": 0.48, "phonon_energy_below_which_half_of_the_transport_coupling_lies_meV": 5.6, "phonon_energy_below_which_half_of_the_resistivity_at_77K_lies_meV": 4.9}, "ground_state": {"method": "r²SCAN", "program": "our DFT code", "energy_above_hull_meV_per_atom": 0, "magnetic_order_without_4f_moments": "none"}, "notes_on_the_results": {"notes": ["In μΩ cm, the resistivity is 1207 times the transport coupling, λ_tr, over the square of the plasma energy in eV, times 0.99 for how fully 300 K excites the phonons, and times 0.99 for the rest: the current favours the states that scatter least, and the bands change within kT of the Fermi level. The rise with temperature and the value at 77 K are by Ziman's formula, which at 77 K lay 10 to 80% above the full Boltzmann equation in our tests.", "The mean free path isn't scaled to the converged plasma energy, and its convergence with the mesh for the Fermi surface wasn't checked. With an eighth of the points on the mesh for the Fermi surface, the resistivity comes out within 1%, and the wire's differs by 1%. The full mesh's density of states is within 3% of the converged one. The phonons' own mesh wasn't refined. At q = (0.5, 0.5, 0.5) in the reciprocal axes of the cell that is given, where a distortion would double the primitive cell, the phonons are merely interpolated, so an instability there could be missed."]}, "run_times": {"this_property": ["Our DFT code, r²SCAN single point (4 atoms, 5×5×5 k-mesh): 5 s on 4 vCPUs (AMD EPYC).", "Our DFT code, r²SCAN relaxation, 2 runs (4 atoms, 3 steps): 9 s (432 k-points) and 15 s (13×13×13 k-mesh) on 4 vCPUs (AMD EPYC).", "Our DFT code, r²SCAN DFPT electron–phonon coupling with its ground state, Boltzmann resistivity and Eliashberg equations (4 atoms, 432 k-points, 16-point q-mesh, 8,192-point fine k- and q-mesh): 6.7 min on 16 vCPUs (AMD EPYC).", "Together these used 1.8 vCPU-hours."]}}